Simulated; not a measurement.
{"formula": "Ba3Ru2O7", "space_group": "I4/mmm", "property": "surface energy and work function", "of": {"face": "(1 0 1)", "termination": "half a plane of Ba, with O at 0.38 Å, Ba at 0.73 Å and O at 1.23 Å beneath it as cut"}, "method": {"name": "r²SCAN on a slab", "program": "dft", "known_error": "In our r²SCAN tests on four faces of Fe and Ni, work functions were 0.25 to 1.0 eV too low, and Fe's mean surface energy matched measurement; other magnets' are untested."}, "notes": ["The slab was started in the crystal's magnetic order, and no other was tried at the face.", "The surface stress is rough: in our test on one face of a metal, it went from 0.8 to 1.9 N/m with the mesh and the thickness.", "The moments are sizes, for each element's outermost atoms, however deep those lie. Each is within a sphere whose radius is about 0.4 of its atom's shortest bond, so a change in that bond at the face changes the value by that alone.", "The cut leaves half of one plane on each side, and a face that ends in a whole plane can have very different values.", "The cut breaks 27.6 Ba–O (2.75 to 2.85 Å) and 4.6 Ru–O (2.02 Å) bonds per nm², for the two new faces together.", "The slab is bare and stoichiometric. A learned potential (PET-OMat) chose its cut and starting positions, from which r²SCAN relaxed it. A reconstruction may have been missed, and no other thickness was tried.", "The remaining notes are on the crystal's structure and ground state.", "Without a U, r²SCAN can turn an insulating oxide or halide with moments into a metal.", "r²SCAN can give a metal moments that are too large, or that the real one lacks, and can choose the wrong order."], "caution": "Some of these results are doubtful; see the notes after them.", "values": {"surface_energy_J_per_m2": 0.99, "work_function_eV": 2.37, "tensile_surface_stress_averaged_over_directions_N_per_m": 1.9, "outer_atoms_move_out_from_slab_middle_A": {"Ba": -0.17}, "moment_within_spheres_of_topmost_atoms_μB": {"Ru": 1.73}, "their_moment_within_spheres_in_the_crystal_μB": {"Ru": 1.14}}, "structure": {"cell": {"a": 4.032, "c": 21.226}, "sites": [["Ba", "2a", 0, 0, 0], ["Ba", "4e", 0, 0, 0.1833], ["Ru", "4e", 0, 0, 0.4051], ["O", "2b", 0, 0, 0.5], ["O", "4e", 0, 0, 0.3112], ["O", "8g", 0, 0.5, 0.095]], "relaxed_in": "r²SCAN", "starting_structure": "a calculated one, made by putting other elements into a structure from the Materials Project or the Crystallography Open Database and relaxing it with the learned potential PET-OMat", "slab": {"atoms": 72, "thickness_A": 11.9, "surface_cell": {"a": 8.06, "b": 10.99, "gamma": 100.6}}}, "ground_state": {"method": "r²SCAN", "program": "dft", "energy_above_hull_meV_per_atom": 10, "magnetic_order": "ferromagnetic", "kind_of_order_is_decided_in_this_method": false}, "notes_on_the_results": {"notes": ["Those differ slightly, which adds to the error of any difference between the runs, and can by itself fail a check.", "The remaining notes are on the crystal's structure and ground state.", "The magnetic order is undecided, since the lowest states are too close to rank with confidence.", "The ground state leaves out spin–orbit coupling, which is strong on Ru, and can change or remove the moments, and with them the order and any gap."]}, "run_times": {"this_property": ["The learned potential PET-OMat, first guess at the structure, which DFT may not use (12 atoms): 11 s on 4 vCPUs (AMD EPYC).", "The learned potential PET-OMat, screening and relaxations of candidate slabs, 4 runs: from 94 s (at most 96 atoms, 1 face) to 3.9 min (at most 96 atoms, 12 faces) on 16 vCPUs, summing to 9.2 min.", "r²SCAN relaxation in a fixed cell (12 atoms, 81 k-points, spin-polarised, cell with vacuum, 4 steps): 24 s on 4 vCPUs (Intel Xeon 6975P-C).", "r²SCAN relaxation in a fixed cell (72 atoms, 20 k-points, spin-polarised, cell with vacuum, 6 steps): 11 s on one H100 GPU.", "r²SCAN relaxation in a fixed cell, 2 runs (spin-polarised, cell with vacuum, 7 steps): 2.5 min (72 atoms, 18 k-points) and 8.0 min (36 atoms, 27 k-points) on 16 vCPUs.", "r²SCAN single point, 2 runs (12 atoms, spin-polarised): 28 s (196 k-points, cell with vacuum) and 3.2 min (1,372 k-points) on 4 vCPUs.", "r²SCAN single point, 7 runs (spin-polarised): from 48 s (12 atoms, 1,330 k-points) to 3.7 min (72 atoms, 35 k-points, cell with vacuum) on 16 vCPUs (AMD EPYC), summing to 16 min.", "r²SCAN relaxation in a fixed cell (36 atoms, 27 k-points, spin-polarised, cell with vacuum, 10 steps): 29 min on 16 vCPUs (Intel Xeon).", "Together these used 18 vCPU-hours and 11 s of an H100.", "These runs were for 5 cuts of its faces together."]}}